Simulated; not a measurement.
{"formula": "SiC", "space_group": "P6_3mc", "property": "doping limits", "method": {"name": "r²SCAN supercells of the charged native defects, at one k-point, corrected for their size, and set against HSE06's band edges, with the energies of some that come near setting a limit from a larger supercell of 184 atoms", "program": "VASP 6.6.1, with our DFT code for the band edges and the permittivity, and pydefect 0.10.1 for the correction", "known_error": "Where two crystals' limits differed by 0.75 eV or more, the one with the lower value had reached the higher measured carrier density in 26 of 26 p-type pairs, mostly against three oxides, and 36 of 47 n-type ones, and in wide gaps the limits can be too hopeful by 0.7 eV or more."}, "notes": ["A limit is the Fermi level at which the first of these native defects costs nothing, and says nothing of whether a dopant dissolves or is shallow.", "The remaining notes are on the crystal's structure and ground state.", "A crystal with this formula and space group has been made, but this one began from another, predicted structure, and needn't have the same arrangement of atoms.", "The gap in r²SCAN is typically 20 to 30% too narrow, by our tests."], "caution": "The crystal's structure or ground state is in some doubt; see the notes after the results.", "values": {"host_band_gap_eV": 3.14, "p_type_limit_above_valence_band_eV": -0.67, "n_type_limit_below_conduction_band_eV": -1.26, "growth_for_these_limits": "the best for each doping"}, "structure": {"cell": {"a": 3.078, "c": 10.076}, "sites": [["Si", "2a", 0, 0, 0], ["Si", "2b", "1/3", "2/3", 0.2501], ["C", "2a", 0, 0, 0.1874], ["C", "2b", "1/3", "2/3", 0.4381]], "relaxed_in": "r²SCAN", "starting_structure": "a calculated one from the Alexandria database"}, "ground_state": {"method": "r²SCAN", "program": "our DFT code", "energy_above_hull_meV_per_atom": 0, "magnetic_order": "none"}, "notes_on_the_results": {"notes": ["The limits are from vacancies of Si and C; interstitial Si and C. Net charges are in brackets, with any spin. With its electrons paired, each is taken at its usual charges, or, if it has none, at growing charges of both signs, up to one that is too great for it, and beyond 4 only as far as its ions' full charges lead. Unpaired electrons are tried where one of those states has a level for them. A listed state needn't be the defect's stable one anywhere in the gap, and at a high charge may include carriers that the host traps beside it. The supercell has 96 atoms, and its images lie 10.1 Å apart. There, at one mean-value k-point, away from Γ, VASP relaxed 59 defect structures with PBEsol, and then, with r²SCAN, each defect's best at each charge that it held. A relaxation stops, often at its first step in the second functional, once it is predicted to gain under 4 meV more in the first or 8 meV in the second, and that gain is counted. One that runs out of steps may have up to 50 meV left. The size correction (after Kumagai and Oba) uses a static permittivity of 9.8 to 10.4 by axis.", "Aligned by the mean electrostatic potential, HSE06's valence-band top lies 0.49 eV below r²SCAN's, and its conduction-band bottom 0.04 eV above r²SCAN's, whose gap is 2.61 eV with the supercell's settings. The chemical potentials are bounded by the crystal's competing phases, calculated in our DFT code with r²SCAN at 0 K. Any lower form of its own formula is ignored.", "With r²SCAN, VASP also relaxed the defects that come within 0.2 eV of setting a limit in a larger supercell, of 184 atoms whose images lie 13.0 Å apart, and corrected them likewise. That changed their energies by −0.03 eV for the C vacancy (2+), −0.21 eV for interstitial Si (4+), −0.24 eV for the Si vacancy (4−) and −0.14 eV for the C vacancy (4−). The results include those changes, while the structures and the other defects' energies are the first cell's. The first cell alone gave a p-type limit of −0.68 eV and an n-type limit of −1.32 eV. In our tests, doubling the cell once more moved such defects' pinning levels by 0.03 eV on average, either way, and by 0.16 at most.", "p-type limit: −0.67 eV, counted from the valence-band top into the gap, and so inside the band. Only with the Fermi level there would the C vacancy (2+) cost nothing. This is in the growth that favours p-type doping most, with chemical potentials, counted from the elements at 0 K, of −0.60 eV for Si and 0.00 eV for C, in equilibrium with elemental C.", "In that growth, with the Fermi level at the valence-band top, the formation energies, in the order in which the donors would pin it, are 1.34 eV for the C vacancy (2+), 3.07 eV for interstitial Si (4+), 5.43 eV for interstitial C (4+), 4.92 eV for interstitial Si (3+, spin 1/2), 5.31 eV for interstitial C (3+, spin 1/2), 3.77 eV for interstitial C (2+), 2.99 eV for the C vacancy (+, spin 1/2) and 4.88 eV for interstitial C (+, spin 1/2). Where a defect costs more at a greater charge, by these energies it never takes that charge with the Fermi level in the gap. Around the C vacancy (2+), its 4 nearest Si (at first 1.89 Å away) move about 0.15 Å outwards.", "n-type limit: −1.26 eV, counted from the conduction-band bottom into the gap, and so inside the band. Only with the Fermi level there would the Si vacancy (4−) cost nothing. This is in the growth that favours n-type doping most, with chemical potentials, counted from the elements at 0 K, of 0.00 eV for Si and −0.60 eV for C, in equilibrium with elemental Si.", "In that growth, with the Fermi level at the conduction-band bottom, the formation energies, in the order in which the acceptors would pin it, are 5.05 eV for the Si vacancy (4−), 5.53 eV for the C vacancy (4−), 4.62 eV for the C vacancy (3−, spin 1/2), 5.07 eV for the Si vacancy (3−, spin 1/2), 3.70 eV for the C vacancy (2−), 11.72 eV for interstitial C (4−), 6.33 eV for interstitial C (2−), 3.95 eV for the C vacancy (−, spin 1/2) and 6.62 eV for interstitial C (−, spin 1/2). Where a defect costs more at a greater charge, by these energies it never takes that charge with the Fermi level in the gap. Around the Si vacancy (4−), its 4 nearest C (at first 1.88 Å away) move about 0.2 Å outwards.", "HSE06 often falls short in a gap this wide. DD-RSH-CAM, a hybrid whose exact exchange follows the crystal's screening in r²SCAN, puts the band edges 3.4 eV apart, by our DFT code and without spin–orbit coupling. With its edges in place of HSE06's, the same defects would give a p-type limit of −0.61 eV and an n-type limit of −1.10 eV. In our tests on four oxides and nitrides, published n-type limits lay within about 0.2 eV of DD-RSH-CAM's, and three p-type ones between the two hybrids'.", "The C vacancy (4+) and the C vacancy (3+) are left out, since each doesn't hold that charge here, and takes electrons from the valence band or from distant atoms. Interstitial C (3−) is left out, since it doesn't hold that charge here, and gives electrons to the conduction band or to distant atoms. Whether a defect holds a charge was tested only in PBEsol or r²SCAN, so a state that is left out might be held with the Fermi level between r²SCAN's band edge and HSE06's. The p-type limit lies beyond r²SCAN's own band edge, so such a state could pin the Fermi level sooner. Far inside a band, a charge state that wasn't calculated can form first. So may one that the defect doesn't hold at the band's edge. Such a limit can therefore be too hopeful, by up to about 1 eV.", "The remaining notes are on the crystal's structure and ground state.", "Another structure of this formula is level with the crystal within the error of its estimate. The estimate rests on a stored DFT result in VASP's r²SCAN, shifted by a fit to the scale of our DFT code's r²SCAN. Only the shift depends on a structure that a learned potential relaxed."]}, "run_times": {"this_property": ["Our DFT code, r²SCAN single point (8 atoms, 192 k-points): 10 s on 4 vCPUs (Intel Xeon).", "Our DFT code, HSE06 single point with band energies (8 atoms, 192 k-points, bands at 2 k-points): 10 s on 16 vCPUs (Intel Xeon).", "Our DFT code, r²SCAN single point with band energies (8 atoms, 300 k-points, bands at 4 k-points): 7 s on 4 vCPUs (Intel Xeon).", "Our DFT code, r²SCAN DFPT Γ-point phonons, permittivity and Born charges with their ground state (8 atoms, 192 k-points, 192-point k-mesh for the density and further k-points of its own for the field's response): 13 s on 16 vCPUs (Intel Xeon).", "pydefect, finite-size charge corrections, 80 runs: 1 to 4 s each on 4 vCPUs, summing to 3.4 min.", "Our DFT code, r²SCAN DFPT permittivity and Born charges with their ground state (8 atoms, 192 k-points, 192-point k-mesh for the density and further k-points of its own for the field's response): 10 s on 4 vCPUs (AMD EPYC).", "Our DFT code, RPA@r²SCAN dielectric matrix at one q-point with its ground state (8 atoms, 9 k-points, 742 empty bands, 150 eV screening cutoff): 9 s on 4 vCPUs (AMD EPYC).", "Our DFT code, DD-RSH-CAM single point (8 atoms, 192 k-points): 10 s on 16 vCPUs (AMD EPYC).", "Our DFT code, DD-RSH-CAM's screened stand-in single point with band energies (8 atoms, 192 k-points, bands at 2 k-points): 21 s on 16 vCPUs (AMD EPYC).", "Its runs, timed or not, include those on the perfect crystal, and any on an element, but not those behind its hull of competing phases."]}}